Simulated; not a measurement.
{"material": "amorphous Si₆₆Al₁₂P₁₂Y₁₀ oxide", "family": "silicate glasses and oxynitrides", "design": {"base": "Si", "second": "Al", "second_percent": 12, "third": "Y", "third_percent": 10, "fourth": "P", "fourth_percent": 12, "nitrogen": 0}, "nominal_atomic_percent": {"Al": 4.07, "O": 66.1, "P": 4.07, "Si": 22.37, "Y": 3.39}, "method": "The learned potential PET-MAD-S 1.6 cooled 6 melts of about 102 atoms (starting temperature 4100 to 4400 K) at 89 to 97 K/ps, with its pressure corrected to DFT's, to 45% of their starting temperature, and then to 300 K in a few ps. r²SCAN+rVV10 then relaxed each glass's atoms and volume at 0 K. Springs kept the hot anions from pairing. So fast a quench leaves more disorder than a real glass has, and the composition may really crystallise or unmix. VASP then calculated the cells in r²SCAN+rVV10 at one k-point, without spin. A learned potential proposes how the ions follow a strain or a field, and directions in which it slides are pinned. That can leave one cell's modulus a fifth too high. The moduli are Voigt's averages, an upper bound. Neighbours are counted within 1.32 times the cation's usual distance to its three nearest anions, and their means are over the cations. The mean bond length averages each kind of bond's median. The formation energy is from the elements' crystals and molecules, with no correction. The electrons' responses are plain r²SCAN's. The spectrum is of independent electrons on a finer mesh, with the empty bands raised by HSE06's shift. Tauc's line is fitted where α is 30,000 to 200,000 per cm, and no gap is given where it ends well below the cells' lowest transitions. The index is at 633 nm, from ε∞ in a finite field, with that spectrum's dispersion.", "check_against_measurements": {"summary": "Against measurements on dense films and bulk glasses of oxides and oxynitrides, this method's mean error, and its root-mean-square error in a change, were: density 1% low and 5% (45 cases); Young's modulus 18% low and 21% (29 cases); index 1% high and 3% (34 cases); dielectric constant κ 3% low and 37% (76 cases); Tauc gap 13% low and 23% (31 cases, and 1 with no value). Over amorphous materials of all sorts, they were 1% high and 2% for 50 bond lengths, and 1% high and 13% for 53 coordination numbers. No formation energy or thermal conductivity was compared.", "properties": {"density": {"bar": "met", "least_change_taken_as_resolved": "12%"}, "Young's modulus": {"bar": "missed, with an error in a change of 21% (23% among films), against a bar of 11% and 64% for predicting no change", "least_change_taken_as_resolved": "26%"}, "refractive index": {"bar": "missed, with an error in a change of 4.1% among films, against a bar of 3.5% and 19% for predicting no change", "least_change_taken_as_resolved": "7%"}, "dielectric constant κ": {"bar": "missed, with an error in a change of 37% (45% among films), against a bar of 15% and 90% for predicting no change", "least_change_taken_as_resolved": "57%"}, "Tauc gap": {"bar": "missed, with an error in a change of 23%, against a bar of 9% and 39% for predicting no change", "least_change_taken_as_resolved": "26%"}, "mean bond length": {"bar": "missed, with an error in a change of 2.7% among films, against a bar of 2% and 22% for predicting no change", "least_change_taken_as_resolved": "4%"}, "mean coordination number": {"bar": "missed, with an error in a change of 13% (15% among films), against a bar of 10% and 69% for predicting no change", "least_change_taken_as_resolved": "17%"}}}, "density_g_per_cm3": {"mean": 2.611, "standard_error": 0.054, "cells": 6}, "youngs_modulus_gpa": {"mean": 75.787, "standard_error": 3.659, "cells": 5}, "refractive_index": {"mean": 1.539, "standard_error": 0.013, "cells": 4}, "static_dielectric_constant": {"mean": 5.233, "standard_error": 0.201, "cells": 4}, "tauc_gap_ev": {"mean": 6.756, "standard_error": 0.093, "cells": 4}, "mean_coordination": {"mean": 4.242, "standard_error": 0.034, "cells": 6}, "mean_bond_length_angstrom": {"mean": 1.73, "standard_error": 0.011, "cells": 6}, "formation_energy_ev_per_atom": {"mean": -2.992, "standard_error": 0.01, "cells": 6}, "neighbours": {"Al": {"O": {"number": 4.042, "median_distance_angstrom": 1.754}}, "O": {"Al": {"number": 0.24, "median_distance_angstrom": 1.754}, "P": {"number": 0.248, "median_distance_angstrom": 1.529}, "Si": {"number": 1.359, "median_distance_angstrom": 1.621}, "Y": {"number": 0.327, "median_distance_angstrom": 2.318}}, "P": {"O": {"number": 4.0, "median_distance_angstrom": 1.529}}, "Si": {"O": {"number": 4.007, "median_distance_angstrom": 1.621}}, "Y": {"O": {"number": 6.286, "median_distance_angstrom": 2.318}}}, "spectrum": {"note": "Near and below the gap it includes the defect states that so fast a quench leaves.", "photon_energy_ev": [5.8, 6.3, 6.8, 7.3, 7.8, 8.3, 8.8, 9.3, 9.8], "epsilon_2": [0.001, 0.004, 0.024, 0.077, 0.228, 0.434, 0.701, 0.992, 1.216]}, "notes_on_the_results": {"remarks": ["Cell 5 gave no elastic constants. They came out unstable, which this method's noise can cause.", "HSE06's highest filled and lowest empty levels at Γ, which may be a defect's, lie 6.23, 5.92, 5.69, 5.68 eV apart in the cells. It puts the six levels on each side of the gap 1.19 eV further apart, on average, than r²SCAN does.", "Tauc's line is fitted to the cells' mean r²SCAN spectrum of independent electrons, raised by that much, where α is 30,000 to 200,000 cm⁻¹. α first reaches 10,000 cm⁻¹ at 7.05 eV and 100,000 cm⁻¹ at 8.30 eV.", "The cells' own indices are 1.565, 1.516, 1.557, 1.516, and those cells' mean density is 2.630 g/cm³."]}, "run_times": ["melt and quench on the learned potential PET-MAD-S 1.6, 6 runs (98 to 104 atoms): 3,585 to 5,702 s each on 4 vCPUs (AMD EPYC, Intel Xeon).", "r²SCAN+rVV10 relaxation in VASP, 6 runs (98 to 104 atoms): 243 to 641 s each on 16 vCPUs (AMD EPYC, Intel Xeon).", "r²SCAN response to a field in VASP, 4 runs (100 to 104 atoms): 834 to 1,416 s each on 16 vCPUs (AMD EPYC, Intel Xeon).", "r²SCAN+rVV10 force constants in VASP, 4 runs (100 to 104 atoms): 416 to 801 s each on 16 vCPUs (AMD EPYC, Intel Xeon).", "r²SCAN+rVV10 elastic constants in VASP, 5 runs (98 to 104 atoms): 675 to 1,684 s each on 16 vCPUs (AMD EPYC, Intel Xeon).", "HSE06 levels in VASP, 4 runs (100 to 104 atoms): 197 to 230 s each on 16 vCPUs (AMD EPYC).", "r²SCAN optical spectrum in VASP, 4 runs (100 to 104 atoms): 463 to 873 s each on 16 vCPUs (AMD EPYC).", "r²SCAN response to a field in VASP (again, by damped steps, as the Born charges had missed their sum rule) (103 atoms): 3,661 s on 16 vCPUs (AMD EPYC).", "r²SCAN+rVV10 elastic constants in VASP, with no result: 1,055 s on 16 vCPUs (AMD EPYC)."]}